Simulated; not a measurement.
{"formula": "YNiAl2", "space_group": "Cmcm", "property": "relaxed structure and ground state", "method": {"name": "PBE+D3", "program": "dft", "in_general": "The crystal is relaxed with density functional theory in a plane-wave PAW code, using PBE+D3, with spin. That is PBE, a GGA functional, with the D3(BJ) correction for dispersion forces. DFT starts from a learned potential's guess (PET-MAD or PET-OMat) where that lies near the starting structure, and from the starting structure too where the guess goes far. A few collinear magnetic orders are tried wherever a moment survives, and the relaxation keeps the starting symmetry unless such an order lowers it. All this is at 0 K, for perfectly ordered crystals, without zero-point energy, spin–orbit coupling or a Hubbard U."}, "values": {"volume_Å3_per_atom": 17.25, "density_g_per_cm3": 4.85, "formation_energy_eV_per_atom": -0.656, "band_gap_eV": 0.0, "magnetic_order": "none"}, "structure": {"cell": {"a": 4.023, "b": 10.1, "c": 6.794}, "sites": [["Y", "4c", 0, 0.0615, 0.25], ["Ni", "4c", 0, 0.7849, 0.25], ["Al", "8f", 0, 0.3439, 0.0542]], "relaxed_in": "PBE+D3", "starting_structure": "a calculated one from the Materials Project", "before_relaxation": {"space_group": "Cmcm", "cell": {"a": 4.018, "b": 10.292, "c": 6.85}, "sites": [["Y", "4c", 0, 0.0592, 0.25], ["Ni", "4c", 0, 0.7838, 0.25], ["Al", "8f", 0, 0.3381, 0.0557]]}}, "notes_on_the_results": {"notes": ["Relaxed YNiAl₂: space group Cmcm, 8 atoms in the primitive cell, 17.25 Å³ per atom, 4.85 g/cm³", "Neighbours: Y has 3 Ni (1 at 2.79 and 2 at 3.02 Å), 10 Al (4 at 3.04, 2 at 3.15 and 4 at 3.26 Å) and 2 Y at 3.62 Å. Ni has 6 Al (2 at 2.44 and 4 at 2.48 Å) and 3 Y (1 at 2.79 and 2 at 3.02 Å). Al has 3 Ni (1 at 2.44 and 2 at 2.48 Å), 3 Al (1 at 2.66 and 2 at 2.86 Å) and 5 Y (2 at 3.04, 1 at 3.15 and 2 at 3.26 Å) [1 more Al at 3.24 Å].", "Formation energy: −0.656 eV per atom, from hcp Y (space group P6_3/mmc), ferromagnetic fcc Ni (space group Fm-3m) and fcc Al (space group Fm-3m).", "Magnetism: no moments. No lower state came from starting with parallel or opposed spins.", "Band gap (PBE+D3): none, so it is a metal. The density of states at the Fermi level, averaged over about 0.1 eV, is 0.44 per eV per atom."]}, "run_times": {"this_calculation": ["PBE+D3 single point, 10 runs: from 5 s (8 atoms, 240 k-points, light settings) to 14 s (16 atoms, 120 k-points, spin-polarised, light settings) on 4 vCPUs (AMD EPYC), summing to 90 s.", "PBE+D3 single point, 2 runs (16 atoms, spin-polarised, light settings): 8 s (120 k-points) and 10 s (144 k-points) on 16 vCPUs (AMD EPYC).", "PBE+D3 relaxation (8 atoms, 300 k-points, 5 steps): 12 s on 4 vCPUs (AMD EPYC).", "PBE+D3 single point with band energies (8 atoms, 320 k-points, bands at 286 k-points): 11 s on 4 vCPUs (AMD EPYC).", "s-dftd3, D3 dispersion energies at several volumes (8 atoms): 1 s on 4 vCPUs (AMD EPYC).", "Together these used 12 vCPU-minutes."]}}